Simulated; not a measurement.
{"formula": "SrMgRhSn2", "space_group": "P4/nmm", "property": "orbital make-up of the electronic states", "method": {"name": "r²SCAN, with Löwdin's projections of the states", "program": "our DFT code", "known_error": "In our tests on 61 crystals, our DFT code and VASP agreed within 0.05 eV on a centre and 1 point on a share nine times in ten, but another choice of orbitals often changes a share by 10 to 60% of itself, and typically moves a centre by 0.1 eV, or by 0.3 for an early metal's d and 0.7 for a metal's p."}, "notes": ["Our DFT code projects the states on free atoms' orbitals, made orthogonal by Löwdin's method, and our own script averages over energy, so counts and shares are approximate.", "A shell's centre is the mean energy of the middle 80% of its filled states, over all its element's atoms, and its marks are the means around their 10% and 90% points. Its count includes its share of the bonds, so a formally empty shell has one too.", "Energies are from the Fermi level, and states are counted down to −12 eV, or −17 for Sn 5s and Sn 5p. A shell may have gaps between its marks, so its centre is a mean and needn't be a level. Weight in a distant band can pull a mark far out, and the centre too.", "Densities of states are of both spins, and are converged to about 5%, except beside narrow peaks and in dips. Those at the Fermi level are averaged over about 0.1 eV, so beside a steep edge they take in its tail.", "The rest of the states lies in shells that aren't named, such as most elements' outer s, or in no orbital, as between the atoms. Most metals' empty p shells aren't projected on, so their neighbours' counts and shares take in part of that weight.", "The empty d shell of Sr is projected on for the shares, and not for the counts.", "The d shell of Sr is wide enough to take in part of the neighbours' states, so its weight at the Fermi level can be too high.", "These states are calculated without spin–orbit coupling, which would split Sn 5p."], "structure": {"origin_choice": 2, "cell": {"a": 4.669, "c": 11.409}, "sites": [["Sr", "2c", 0.25, 0.25, 0.2653], ["Mg", "2a", 0.75, 0.25, 0], ["Rh", "2c", 0.25, 0.25, 0.6114], ["Sn", "2b", 0.75, 0.25, 0.5], ["Sn", "2c", 0.25, 0.25, 0.8408]], "relaxed_in": "r²SCAN", "starting_structure": "a calculated one from the Open Quantum Materials Database"}, "values": {"filled_shells": {"Rh 4d": {"electrons_per_atom": 8.6, "centre_eV": -2.28, "lower_mark_eV": -3.9, "upper_mark_eV": -1.0}, "Sn 5s": {"electrons_per_atom": 1.6, "centre_eV": -7.46, "lower_mark_eV": -8.9, "upper_mark_eV": -3.8}, "Sn 5p": {"electrons_per_atom": 3.3, "centre_eV": -2.35, "lower_mark_eV": -4.6, "upper_mark_eV": -0.5}}, "states_at_the_fermi_level_per_eV_per_atom": 0.43, "mean_states_per_eV_per_atom_in_ranges_from_the_fermi_level": {"−1.5 to 0 eV": 0.64, "−0.3 to 0 eV": 0.46, "0 to 0.3 eV": 0.39, "0 to 1.5 eV": 0.34}, "shares_at_the_fermi_level_percent": {"Sn 5p": 43, "Rh 4d": 26, "Sr 4d": 17, "Sn 5s": 4, "the rest": 9}, "states_at_the_fermi_level_per_eV_per_atom_of_its_element": {"Sr 4d": 0.37, "Rh 4d": 0.56, "Sn 5s": 0.042, "Sn 5p": 0.46}}, "ground_state": {"method": "r²SCAN", "program": "our DFT code", "energy_above_hull_meV_per_atom": 33, "magnetic_order": "none"}, "notes_on_the_results": {"notes": ["Within 1.5 eV of the Fermi level the density of states, per eV and atom and averaged over about 0.1 eV, is highest (0.89) at −1.20 eV. Within 1.5 eV of the Fermi level it is lowest (0.28) at +0.90 eV."]}, "run_times": {"this_property": ["Our DFT code, r²SCAN single point with density of states, 2 runs (10 atoms, 192 k-points, 1,176-point k-mesh for the density of states): 13 to 20 s each on 16 vCPUs (AMD EPYC).", "Of these, the runs added for the analysis of the shells (methods run: r²SCAN) used 5.3 vCPU-minutes.", "Of these, the runs added for the analysis of the Fermi level (methods run: r²SCAN) used 3.5 vCPU-minutes.", "A calculation may also rest on runs that weren't added for it."]}}